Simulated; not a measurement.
{"formula": "Y5Si3", "space_group": "P6_3/mcm", "property": "relaxed structure and ground state", "method": {"name": "PBE0", "program": "dft", "in_general": "The crystal is relaxed with density functional theory in a plane-wave PAW code, using PBE0, a hybrid functional with a quarter of exact exchange, with spin. DFT starts from a learned potential's guess (PET-MAD or PET-OMat) where that lies near the starting structure, and from the starting structure too where the guess goes far. A few collinear magnetic orders are tried wherever a moment survives, and the relaxation keeps the starting symmetry unless such an order lowers it. All this is at 0 K, for perfectly ordered crystals, without zero-point energy, spin–orbit coupling, a Hubbard U or long-range dispersion forces. Here r²SCAN relaxes each crystal first and searches its magnetic orders. PBE0 then relaxes it again on a coarser k-mesh, and its energy is corrected to the usual mesh by the change that r²SCAN shows between the two. In HSE06, where we tested it, that leaves an error of about 2 meV per atom in an insulator, and up to 20 in a metal. Where both functionals give a crystal no moments and a gap of over 0.15 eV, and r²SCAN shows that the coarser mesh displaces its structure, that is corrected in the same way."}, "notes": ["PBE0 began from r²SCAN's result, and ran on a coarser k-mesh. Its energy is corrected to the usual mesh by the change that r²SCAN shows between the two, which in a metal leaves it uncertain by 5 to 20 meV per atom."], "structure": {"cell": {"a": 8.436, "c": 6.374}, "sites": [["Y", "4d", "1/3", "2/3", 0], ["Y", "6g", 0.2432, 0, 0.25], ["Si", "6g", 0.6064, 0, 0.25]], "relaxed_in": "PBE0", "starting_structure": "a calculated one from the Materials Project", "before_relaxation": {"space_group": "P6_3/mcm", "cell": {"a": 8.453, "c": 6.401}, "sites": [["Y", "4d", "1/3", "2/3", 0], ["Y", "6g", 0.2434, 0, 0.25], ["Si", "6g", 0.6061, 0, 0.25]]}}, "values": {"volume_Å3_per_atom": 24.55, "density_g_per_cm3": 4.47, "formation_energy_eV_per_atom": -0.805, "band_gap_eV": 0.0, "magnetic_order": "none"}, "notes_on_the_results": {"notes": ["Relaxed Y₅Si₃: space group P6_3/mcm, 16 atoms in the primitive cell, 24.55 Å³ per atom, 4.47 g/cm³", "Neighbours: Y1 has 6 Si at 3.05 Å and 8 Y (2 at 3.19 and 6 at 3.63 Å). Y2 has 5 Si (2 at 2.90, 1 at 3.06 and 2 at 3.43 Å) and 6 Y (2 at 3.55 and 4 at 3.63 Å). Si has 9 Y at 2.90 to 3.43 Å. The shortest Si–Si distance is 3.66 Å.", "Formation energy: −0.805 eV per atom, from hcp Y (space group P6_3/mmc, ferromagnetic in the lowest state that our search found in PBE0, unlike the real metal) and Si (space group Fd-3m).", "Magnetism: no moments. No lower state with moments came from a search in r²SCAN.", "r²SCAN had relaxed the crystal to 24.76 Å³ per atom.", "Band gap (PBE0): none, so it is a metal."]}, "run_times": {"this_calculation": ["r²SCAN single point, 13 runs: from 5 s (16 atoms, 36 k-points) to 2.8 min (32 atoms, 75 k-points, spin-polarised, light settings) on 4 vCPUs, summing to 9.5 min.", "r²SCAN relaxation (16 atoms, 150 k-points, 4 steps): 59 s on 4 vCPUs (AMD EPYC 7R43).", "PBE0 relaxation (16 atoms, 36 k-points, 4 steps): 4.1 min on 16 vCPUs (Intel Xeon).", "Together these used 1.8 vCPU-hours."]}}